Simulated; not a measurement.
{"formula": "S", "space_group": "R-3", "property": "sound speeds, the Debye temperature, and rough estimates of the thermal conductivity", "method": {"name": "Christoffel's equation for sound, starting from the crystal as relaxed in revPBE+D3", "program": "dft", "run_in": "revPBE+D3", "by_quantity": ["Debye temperature, longitudinal speed of sound, transverse speed of sound: revPBE+D3, from the elastic constants"], "in_general": "The elastic constants, from strained cells in the ground state's own method, give the speeds and the Debye temperature. Cahill's model gives the conductivity of a glass, and Slack's formula a rough one for the crystal, with no scattering calculated and the anharmonicity guessed from Poisson's ratio. In our test on 51 measured crystals, with r²SCAN's elastic constants, Slack's was typically off by a factor of 2.6, either way. The ground state's own program gives the stresses. Our own scripts fit the elastic constants to them, and apply the published formulas.", "caveats": ["Its strongest bonds join up in one direction at most, so the forces between its chains, molecules, ions or lone atoms set most of its speeds. Vibrations, which are left out, would soften those forces. Cahill's model counts every atom, and so can be too high for a crystal of stiff molecules."]}, "notes": ["Its strongest bonds join up in one direction at most, so the forces between its chains, molecules, ions or lone atoms set most of its speeds. Vibrations, which are left out, would soften those forces. Cahill's model counts every atom, and so can be too high for a crystal of stiff molecules."], "values": {"longitudinal_sound_speed_of_a_polycrystal_in_km/s": 3.74, "shear_sound_speed_of_a_polycrystal_in_km/s": 2.35, "Debye_mean_of_the_sound_speeds_in_km/s": 2.53, "highest_sound_speed_in_any_direction_in_km/s": 4.37, "lowest_sound_speed_in_any_direction_in_km/s": 1.91, "acoustic_impedance_of_a_polycrystal_in_MRayl": 9.5, "Debye_temperature_from_the_elastic_constants_in_K": 274, "least_lattice_thermal_conductivity_at_300_K_by_Cahill's_model_in_W/(m_K)": 0.59, "lattice_thermal_conductivity_at_300_K_by_Slack's_formula_in_W/(m_K)": 4.4}, "structure": {"cell": {"a": 10.47, "c": 3.97}, "sites": [["S", "18f", 0.0419, 0.1962, 0.1137]], "relaxed_in": "revPBE+D3", "starting_structure": "a measured one from the Crystallography Open Database"}, "notes_on_the_results": {"notes": ["Sound, from the elastic constants by the DFT code's revPBE+D3: in a polycrystal 3.74 km/s lengthwise and 2.35 in shear, from a bulk modulus of 16.7 GPa, a shear modulus of 14.1 GPa and a density of 2.54 g/cm³. Its acoustic impedance is 9.5 MRayl.", "The three waves' speeds in km/s are 4.25, 2.81 and 2.07 along a; 3.17, 2.22 and 2.22 along c. Over all directions they range from 1.91 to 4.37.", "Debye temperature: 274 K, from a mean speed of 2.53 km/s, which is over the single crystal's directions and weights the slowest waves most.", "Cahill's model gives 0.59 W/(m K) at 300 K for the conductivity that its lattice would have as a glass, which is roughly the least that it could have.", "Slack's formula gives 4.4 W/(m K) at 300 K, for 6 atoms in the primitive cell and a Grüneisen parameter of 1.18, which is only guessed from Poisson's ratio, 0.17. No scattering of phonons was calculated."]}, "run_times": {"this_calculation": ["revPBE+D3 relaxation in a fixed cell for the elastic constants, 4 runs (6 atoms, 200 k-points): from 5 s (5 steps) to 9 s (4 steps) on 16 vCPUs, summing to 26 s.", "revPBE+D3 relaxation in a fixed cell for the elastic constants (6 atoms, 200 k-points, 1 step): 4 s on 4 vCPUs (Intel Xeon).", "Together these used 7.2 vCPU-minutes."]}}